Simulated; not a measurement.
{"formula": "LaNb2Ru2", "space_group": "I4/mmm", "property": "Mössbauer parameters", "of": {"nucleus": "99Ru"}, "method": {"name": "r²SCAN", "program": "dft", "known_error": "In our tests its isomer shifts missed 11 measured ones by 0.06 mm/s on average, of a range of 1.9."}, "notes": ["The parameters are for atoms at rest. Velocities are for the γ ray of 89.4 keV. The coupling is eQVzz, for the excited level's tabulated quadrupole moment Q of +231 mb (Stone, IAEA, INDC(NDS)-0833, 2021).", "The isomer shift is against Ru metal, from the density at the nucleus by a straight line that is fitted to the measured shifts of 11 sites. Four of those are complex ions, which we calculated in salts of our own choice. We haven't compared this nucleus's calculated couplings with measured ones."], "values": {"sites": {"Ru": {"isomer_shift_mm_per_s": 0.39, "quadrupole_coupling_mm_per_s": -0.76, "Vzz_1e21_V_per_m2": -9.78, "asymmetry": 0, "Vzz_axis": "along c (towards a neighbouring Ru)"}}}, "structure": {"cell": {"a": 4.423, "c": 10.657}, "sites": [["La", "2a", 0, 0, 0], ["Nb", "4d", 0, 0.5, 0.25], ["Ru", "4e", 0, 0, 0.3746]], "relaxed_in": "r²SCAN", "starting_structure": "a calculated one from the Open Quantum Materials Database"}, "ground_state": {"method": "r²SCAN", "program": "dft", "energy_above_hull_meV_per_atom": 59, "magnetic_order": "none"}, "notes_on_the_results": {"notes": ["By Löwdin's projections, Ru's d orbitals hold 7.33 electrons, and dxy + dx²−y² − (dxz + dyz)/2 − dz² is −0.06, with z along the axis of Vzz. These counts move charge from anions to cations, so they compare only between sites with like neighbours, and to about 0.03 electron. A positive imbalance makes Vzz more positive, but uneven p orbitals, which aren't counted, often outweigh it."]}, "run_times": {"this_property": ["r²SCAN single point with electric field gradients, 2 runs (5 atoms): 19 s (1,944 k-points) and 31 s (4,000 k-points) on 4 vCPUs (AMD EPYC).", "r²SCAN single point (5 atoms, 864 k-points): 14 s on 4 vCPUs (AMD EPYC).", "Together these used 4.3 vCPU-minutes."]}}